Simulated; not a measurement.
{"material": "amorphous Si₂Y₂O₇ on InGaAs₂", "family": "amorphous insulators on silicon, germanium and other cubic channels", "design": {"channel": "InGaAs2", "host": "Y", "guest": "Si", "share": 0.5, "nitrogen": 0}, "what": "one cell of amorphous Si₂Y₂O₇", "formula": "Y20O70Si20", "method": "Quenched from the melt with the learned potential PET-MAD, which also gave the vibrations, and relaxed with its cell in r²SCAN (our DFT code). The gap with vibrations is from one snapshot, so its difference from the gap at rest is noisy. A gap is at Γ. It passes over one filled level for every 20 anions, and up to as many empty ones that are spread over fewer than ten atoms. The optical permittivity is from r²SCAN in VASP.", "check_against_measurements": {"summary": "This method failed its check, against internal photoemission from one group on 12 channels and photoemission from seven groups on silicon. Between channels, a change in the insulator's conduction edge over the channel's valence edge was 0.68 eV off (root mean square), where 0.5 was allowed and predicting no change gives 0.70. A change of insulator was 0.69 eV off for electrons, against 0.64, and 0.87 for holes, against 0.92. Without silica, both were about twice as far off as predicting no change. Against internal photoemission, the conduction edges of insulators other than silica lay 0.5 eV too low on silicon, on average, and 0.5 eV too high on germanium. Barriers for holes were 0.7 eV too high on average, and Al₂O₃'s and HfO₂'s on silicon 0.9 to 2.3 eV too high. Nine of the alloy channels weren't compared, SiGe among them. The channel's gap, which the barrier for electrons subtracts, is unchecked, as are the density, the permittivity and the bonds.", "properties": {}}, "caveats": ["By our own rule, a cell is partly crystallised if its cations' strongest Bragg peak is over half a perfect crystal's. Glassy ones have 0.15 to 0.4 of it, and some lie between.", "The hybrid's gaps of these glasses can miss those of real films by about 2 eV either way. Silica's is 9.9 eV against a measured 8.9 (Afanas'ev and Stesmans, 2000)."], "quench_ps": 13.8, "partly_crystallised": false, "density_g_cm3": 3.61, "optical_permittivity_zz": 2.842, "gap_ev": {"r2scan": 4.703, "hse06": 5.787, "dielectric_dependent_pbe0": 7.483, "dielectric_dependent_pbe0_with_vibrations": 7.304}, "cations": {"Si": {"anions_around": 4.0, "median_bond_angstrom": 1.627}, "Y": {"anions_around": 6.3, "median_bond_angstrom": 2.3}}, "largest_force_left_ev_angstrom": 0.042, "structure_from_learned_potential": {"lattice_angstrom": [[11.65, 0.0, 0.0], [0.0, 11.65, 0.0], [0.0, 0.0, 11.65]], "sites_fractional": [["O", 0.625, 0.0887, 0.3974], ["O", 0.3977, 0.3881, 0.0029], ["O", 0.2313, 0.0409, 0.2212], ["O", 0.3815, 0.7901, 0.5183], ["O", 0.5169, 0.7479, 0.6938], ["Si", 0.7629, 0.0134, 0.8153], ["O", 0.0098, 0.5464, 0.1242], ["O", 0.1883, 0.6043, 0.9994], ["O", 0.9067, 0.8841, 0.5872], ["Y", 0.955, 0.3349, 0.1213], ["O", 0.0739, 0.038, 0.6119], ["Si", 0.8967, 0.6156, 0.0797], ["O", 0.426, 0.174, 0.2334], ["O", 0.4239, 0.7867, 0.2896], ["Si", 0.6862, 0.5108, 0.0214], ["O", 0.0199, 0.896, 0.3923], ["Si", 0.1899, 0.1912, 0.9609], ["Y", 0.7742, 0.7143, 0.8505], ["Si", 0.363, 0.8554, 0.3952], ["Y", 0.1885, 0.1774, 0.6918], ["Si", 0.9403, 0.5903, 0.6164], ["O", 0.5969, 0.4703, 0.5282], ["O", 0.4601, 0.5626, 0.8515], ["Si", 0.987, 0.9554, 0.6806], ["O", 0.6878, 0.0391, 0.7047], ["O", 0.3367, 0.3573, 0.3197], ["O", 0.4773, 0.9413, 0.8646], ["O", 0.0691, 0.2604, 0.435], ["O", 0.0815, 0.4781, 0.8333], ["O", 0.9447, 0.1908, 0.2632], ["O", 0.6871, 0.0581, 0.1225], ["Si", 0.7013, 0.1652, 0.0308], ["O", 0.6674, 0.5832, 0.747], ["O", 0.1865, 0.3763, 0.6615], ["O", 0.4371, 0.7604, 0.0396], ["O", 0.0545, 0.6527, 0.5708], ["Y", 0.7318, 0.128, 0.5533], ["Y", 0.2892, 0.8383, 0.1375], ["Y", 0.7394, 0.4345, 0.3916], ["O", 0.4181, 0.9813, 0.1159], ["Y", 0.3976, 0.7437, 0.8488], ["O", 0.9164, 0.3999, 0.3051], ["O", 0.9466, 0.6487, 0.3525], ["O", 0.8306, 0.2643, 0.4501], ["O", 0.6028, 0.8248, 0.5088], ["Y", 0.2248, 0.3643, 0.4811], ["O", 0.0883, 0.2427, 0.0341], ["Si", 0.0588, 0.3904, 0.7259], ["Y", 0.6518, 0.6446, 0.5646], ["O", 0.9119, 0.6577, 0.7383], ["O", 0.7915, 0.2514, 0.0907], ["O", 0.2283, 0.8671, 0.375], ["O", 0.6688, 0.646, 0.9902], ["Y", 0.2748, 0.4792, 0.8834], ["Si", 0.3446, 0.0919, 0.1583], ["O", 0.6367, 0.3142, 0.2976], ["Y", 0.541, 0.6672, 0.1727], ["Y", 0.4488, 0.2546, 0.8943], ["Si", 0.4122, 0.9995, 0.7583], ["O", 0.5299, 0.3871, 0.734], ["O", 0.8255, 0.4956, 0.045], ["O", 0.1663, 0.7008, 0.2037], ["Y", 0.6064, 0.9112, 0.3411], ["Y", 0.4851, 0.353, 0.173], ["O", 0.7431, 0.1177, 0.9075], ["Y", 0.1421, 0.0507, 0.3974], ["O", 0.4286, 0.9779, 0.3982], ["O", 0.897, 0.0126, 0.7709], ["O", 0.4012, 0.3466, 0.5456], ["Y", 0.0806, 0.6729, 0.8391], ["Si", 0.8945, 0.9071, 0.4453], ["O", 0.8223, 0.5871, 0.5423], ["O", 0.6447, 0.4334, 0.9131], ["Si", 0.5753, 0.5007, 0.8098], ["O", 0.6306, 0.8295, 0.1804], ["O", 0.5741, 0.221, 0.0236], ["O", 0.2049, 0.8541, 0.9576], ["Si", 0.8235, 0.6918, 0.3158], ["Si", 0.1778, 0.9362, 0.8514], ["Y", 0.4472, 0.1717, 0.428], ["Si", 0.9487, 0.2799, 0.3725], ["Si", 0.1453, 0.587, 0.1283], ["Si", 0.4911, 0.837, 0.5922], ["O", 0.9245, 0.6909, 0.9681], ["O", 0.9682, 0.4538, 0.6393], ["O", 0.3065, 0.1551, 0.0347], ["O", 0.2459, 0.2764, 0.8652], ["Si", 0.528, 0.3657, 0.5912], ["O", 0.1566, 0.073, 0.8804], ["O", 0.2543, 0.6507, 0.7919], ["Y", 0.7497, 0.1631, 0.2742], ["O", 0.4671, 0.9669, 0.6347], ["O", 0.264, 0.1587, 0.4991], ["O", 0.7297, 0.8941, 0.8825], ["O", 0.2853, 0.9313, 0.7599], ["Si", 0.2992, 0.4879, 0.2858], ["O", 0.3853, 0.1337, 0.7585], ["O", 0.8026, 0.8201, 0.3767], ["O", 0.0274, 0.2589, 0.7486], ["O", 0.7035, 0.6228, 0.3475], ["Y", 0.5765, 0.9187, 0.0306], ["O", 0.8287, 0.6896, 0.1741], ["O", 0.2328, 0.5433, 0.3955], ["Y", 0.1113, 0.7077, 0.4023], ["O", 0.6166, 0.4888, 0.136], ["O", 0.2021, 0.4731, 0.1838], ["O", 0.4142, 0.5409, 0.2324], ["O", 0.8359, 0.0299, 0.4257], ["O", 0.0689, 0.8796, 0.7759], ["O", 0.5899, 0.246, 0.562]]}, "structure_after_r2scan": {"lattice_angstrom": [[11.703, -0.254, 0.128], [-0.254, 11.735, -0.486], [0.128, -0.486, 11.615]], "sites_fractional": [["O", 0.6375, 0.0949, 0.3953], ["O", 0.3993, 0.4009, 0.0097], ["O", 0.2292, 0.0344, 0.2287], ["O", 0.3924, 0.7706, 0.4889], ["O", 0.5051, 0.7337, 0.6737], ["Si", 0.7571, 0.0099, 0.8066], ["O", 0.0035, 0.5448, 0.1146], ["O", 0.1905, 0.6286, 0.0105], ["O", 0.9085, 0.8735, 0.5983], ["Y", 0.9539, 0.3351, 0.1171], ["O", 0.074, 0.0369, 0.6223], ["Si", 0.8934, 0.6139, 0.078], ["O", 0.4255, 0.1723, 0.2492], ["O", 0.3801, 0.7764, 0.2599], ["Si", 0.678, 0.5153, 0.017], ["O", 0.0205, 0.8912, 0.402], ["Si", 0.1987, 0.198, 0.9706], ["Y", 0.7812, 0.7201, 0.8622], ["Si", 0.3648, 0.8489, 0.3829], ["Y", 0.1948, 0.1802, 0.6969], ["Si", 0.9487, 0.5847, 0.626], ["O", 0.6121, 0.4659, 0.5311], ["O", 0.4571, 0.5734, 0.8596], ["Si", 0.9866, 0.956, 0.691], ["O", 0.7004, 0.0253, 0.686], ["O", 0.3084, 0.3583, 0.2954], ["O", 0.4802, 0.94, 0.8581], ["O", 0.0743, 0.2409, 0.4195], ["O", 0.0873, 0.4794, 0.8419], ["O", 0.9309, 0.1835, 0.2446], ["O", 0.6723, 0.0687, 0.1064], ["Si", 0.6893, 0.1729, 0.0206], ["O", 0.6636, 0.597, 0.7502], ["O", 0.1986, 0.3746, 0.6625], ["O", 0.429, 0.7658, 0.0246], ["O", 0.0574, 0.6577, 0.5817], ["Y", 0.7393, 0.139, 0.5558], ["Y", 0.2733, 0.8381, 0.1225], ["Y", 0.7655, 0.4351, 0.4047], ["O", 0.4027, 0.9862, 0.1024], ["Y", 0.3962, 0.7462, 0.8345], ["O", 0.9391, 0.3916, 0.3087], ["O", 0.9525, 0.6363, 0.3589], ["O", 0.839, 0.2597, 0.4437], ["O", 0.6106, 0.8153, 0.5056], ["Y", 0.2321, 0.3553, 0.4735], ["O", 0.0913, 0.2517, 0.0353], ["Si", 0.0696, 0.3921, 0.726], ["Y", 0.6626, 0.6457, 0.5649], ["O", 0.9177, 0.6502, 0.753], ["O", 0.7873, 0.2571, 0.0798], ["O", 0.2339, 0.8798, 0.4067], ["O", 0.6669, 0.6492, 0.9923], ["Y", 0.2754, 0.4867, 0.8973], ["Si", 0.3387, 0.0949, 0.165], ["O", 0.6457, 0.3276, 0.2962], ["Y", 0.5142, 0.671, 0.154], ["Y", 0.4619, 0.2771, 0.8885], ["Si", 0.4156, 0.9963, 0.7579], ["O", 0.5132, 0.4028, 0.7233], ["O", 0.8159, 0.4985, 0.0311], ["O", 0.144, 0.7164, 0.2155], ["Y", 0.6452, 0.911, 0.3546], ["Y", 0.4813, 0.3581, 0.1833], ["O", 0.7219, 0.1225, 0.8914], ["Y", 0.1434, 0.0432, 0.4071], ["O", 0.455, 0.9576, 0.3891], ["O", 0.8969, 0.0149, 0.7841], ["O", 0.4152, 0.3421, 0.5134], ["Y", 0.0864, 0.6777, 0.8485], ["Si", 0.8972, 0.8982, 0.4607], ["O", 0.8309, 0.5713, 0.5548], ["O", 0.6309, 0.4387, 0.9007], ["Si", 0.5684, 0.514, 0.8064], ["O", 0.6127, 0.8334, 0.186], ["O", 0.5676, 0.2343, 0.0247], ["O", 0.192, 0.8539, 0.9479], ["Si", 0.8326, 0.6769, 0.3245], ["Si", 0.1764, 0.9398, 0.8503], ["Y", 0.4551, 0.1497, 0.4359], ["Si", 0.9564, 0.2673, 0.3609], ["Si", 0.1345, 0.6006, 0.1333], ["Si", 0.4903, 0.8225, 0.5777], ["O", 0.9268, 0.6975, 0.98], ["O", 0.9857, 0.4524, 0.6397], ["O", 0.301, 0.1693, 0.0567], ["O", 0.2556, 0.2776, 0.8731], ["Si", 0.5314, 0.3663, 0.582], ["O", 0.163, 0.076, 0.8876], ["O", 0.2538, 0.6415, 0.7926], ["Y", 0.738, 0.1769, 0.2619], ["O", 0.4629, 0.9515, 0.6296], ["O", 0.2684, 0.1562, 0.5075], ["O", 0.7223, 0.8952, 0.8741], ["O", 0.2858, 0.9294, 0.7607], ["Si", 0.2866, 0.4916, 0.2816], ["O", 0.3978, 0.1307, 0.7637], ["O", 0.81, 0.8048, 0.3885], ["O", 0.0333, 0.2617, 0.7435], ["O", 0.7174, 0.6065, 0.3636], ["Y", 0.5633, 0.9198, 0.0327], ["O", 0.8298, 0.682, 0.1846], ["O", 0.2229, 0.5418, 0.3991], ["Y", 0.1163, 0.7094, 0.4159], ["O", 0.6058, 0.4972, 0.1307], ["O", 0.1963, 0.4922, 0.1751], ["O", 0.4111, 0.5405, 0.2435], ["O", 0.8295, 0.011, 0.4446], ["O", 0.0653, 0.8831, 0.7767], ["O", 0.5891, 0.2435, 0.5732]]}, "run_times": ["r²SCAN and HSE06 on the channel's crystal in our DFT code (8 atoms): 279 s on 16 vCPUs (AMD EPYC).", "melt, quench and vibrations of the glass with PET-MAD, 6 runs (110 atoms): 1,613 to 2,934 s each on 4 vCPUs (AMD EPYC).", "r²SCAN relaxation of the glass in our DFT code, 6 runs (110 atoms): 93 to 789 s each on 16 vCPUs (AMD EPYC, Intel Xeon).", "levels of the glass in our DFT code, once with HSE06 and twice with dielectric-dependent PBE0, 6 runs (110 atoms): 239 to 396 s each on 16 vCPUs (AMD EPYC, Intel Xeon).", "melt and quench of the insulator on the channel with PET-MAD, 10 runs (243 atoms): 724 to 1,472 s each on 16 vCPUs (AMD EPYC, Intel Xeon).", "r²SCAN relaxation of the stack in our DFT code, 10 runs (243 atoms): 233 to 810 s each on 16 vCPUs (AMD EPYC, Intel Xeon)."]}